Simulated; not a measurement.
{"formula": "K2NaHTe", "space_group": "P4/mmm", "property": "orbital make-up of the electronic states", "method": {"name": "r²SCAN+rVV10, with Löwdin's projections of the states", "program": "our DFT code", "known_error": "In our tests on 61 crystals, our DFT code and VASP agreed within 0.05 eV on a centre and 1 point on a share nine times in ten, but another choice of orbitals often changes a share by 10 to 60% of itself, and typically moves a centre by 0.1 eV, or by 0.3 for an early metal's d and 0.7 for a metal's p."}, "notes": ["Our DFT code projects the states on free atoms' orbitals, made orthogonal by Löwdin's method, and our own script averages over energy, so counts and shares are approximate.", "A shell's centre is the mean energy of the middle 80% of its filled states, over all its element's atoms, and its marks are the means around their 10% and 90% points. Its count includes its share of the bonds, so a formally empty shell has one too.", "Energies are from the valence-band top, and states are counted down to −12 eV, or −17 for K 3p, Te 5s and Te 5p. A shell may have gaps between its marks, so its centre is a mean and needn't be a level. Weight in a distant band can pull a mark far out, and the centre too.", "The shares of the highest filled and the lowest empty state are means over any states that are degenerate with them. Those within 0.3 eV can differ, since a flatter band nearby can outweigh that state.", "These states are calculated without spin–orbit coupling, which would split Te 5p.", "The remaining notes are on the crystal's structure and ground state.", "The gap in r²SCAN+rVV10 is typically 20 to 30% too narrow, by our tests.", "With spin–orbit coupling a gap in r²SCAN+rVV10 is usually too narrow, so it needn't be nearer the real one than the gap without."], "caution": "Some of these results are doubtful; see the notes after them.", "structure": {"cell": {"a": 5.225, "c": 4.961}, "sites": [["K", "2e", 0, 0.5, 0.5], ["Na", "1a", 0, 0, 0], ["H", "1b", 0, 0, 0.5], ["Te", "1c", 0.5, 0.5, 0]], "relaxed_in": "r²SCAN+rVV10", "starting_structure": "a calculated one from the Alexandria database"}, "values": {"filled_shells": {"K 3p": {"electrons_per_atom": 6.0, "centre_eV": -13.56, "lower_mark_eV": -13.7, "upper_mark_eV": -13.4}, "H 1s": {"electrons_per_atom": 1.6, "centre_eV": -1.74, "lower_mark_eV": -2.3, "upper_mark_eV": -0.8}, "Te 5s": {"electrons_per_atom": 1.8, "centre_eV": -9.14, "lower_mark_eV": -9.2, "upper_mark_eV": -9.1}, "Te 5p": {"electrons_per_atom": 5.3, "centre_eV": -0.7, "lower_mark_eV": -1.2, "upper_mark_eV": -0.3}}, "shares_within_0.3_eV_of_the_valence_band_top_percent": {"Te 5p": 96, "the rest": 4}, "shares_within_0.3_eV_of_the_conduction_band_bottom_percent": {"Te 5p": 2, "H 1s": 1, "the rest": 97}, "shares_of_the_highest_filled_state_percent": {"Te 5p": 98, "the rest": 2}, "shares_of_the_lowest_empty_state_percent": {"the rest": 100}}, "ground_state": {"method": "r²SCAN+rVV10", "program": "our DFT code", "energy_above_hull_meV_per_atom": 46, "magnetic_order": "none"}, "notes_on_the_results": {"notes": ["The highest energy at which K 3p holds most of the states is −13.34 eV, and the next band begins 3.95 eV above that.", "The rest of the states lies in shells that aren't named, such as most elements' outer s, or in no orbital, as between the atoms. At the conduction-band bottom it is so large that the named shells are a poor description. Most metals' empty p shells aren't projected on, so their neighbours' counts and shares take in part of that weight."]}, "run_times": {"this_property": ["Our DFT code, r²SCAN+rVV10 single point with density of states (5 atoms, 5×5×5 k-mesh, 11×11×11 k-mesh for the density of states): 26 s on 4 vCPUs (Intel Xeon)."]}}